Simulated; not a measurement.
{"formula": "LiGaSe2", "space_group": "Pna2_1", "property": "effective masses", "method": {"name": "r²SCAN without spin–orbit coupling or phonons, as the bare bands' conductivity masses, averaged over each edge's carriers at 300 K", "program": "The DFT code and BoltzTraP2 26.3.1", "known_error": "In our tests against HSE06 with spin–orbit coupling, r²SCAN's mean masses were 8% off for the electrons of 12 semiconductors and 13% off for the holes of nine, which were mostly too light."}, "notes": ["A carrier's mass is the harmonic mean over directions.", "The distance to the next band is the least at one k-point, among the states within 0.1 eV of the edge.", "The remaining notes are on the crystal's structure and ground state.", "The gap in r²SCAN is typically 20 to 30% too narrow, by our tests."], "values": {"electron_mass_mₑ": 0.32, "electron_masses_by_direction_mₑ": {"along c": 0.27, "along b": 0.32, "along a": 0.38}, "electron_density_of_states_mass_mₑ": 0.31, "effective_density_of_conduction_states_at_300_K_per_cm3": 4.2e+18, "conduction_bottom_at": "Γ", "distance_to_the_next_conduction_band_eV": 0.45, "hole_mass_mₑ": 0.92, "hole_masses_by_direction_mₑ": {"along a": 0.46, "along b": 1.6, "along c": 2.1}, "hole_density_of_states_mass_mₑ": 1.1, "effective_density_of_valence_states_at_300_K_per_cm3": 3e+19, "valence_top_at": "Γ", "distance_to_the_next_valence_band_eV": 0.03}, "structure": {"cell": {"a": 6.878, "b": 8.278, "c": 6.591}, "sites": [["Li", "4a", 0.0875, 0.1218, 0], ["Ga", "4a", 0.0729, 0.626, 0.0032], ["Se", "4a", 0.0662, 0.6184, 0.3704], ["Se", "4a", 0.0937, 0.1346, 0.3871]], "relaxed_in": "r²SCAN", "starting_structure": "a measured one from the Crystallography Open Database"}, "ground_state": {"method": "r²SCAN", "program": "dft", "energy_above_hull_meV_per_atom": 0, "magnetic_order": "none"}, "run_times": {"this_property": ["r²SCAN single point with band energies, 6 runs (16 atoms, 36 k-points): from 15 s (bands at 36 k-points) to 43 s (bands at 320 k-points) on 16 vCPUs (AMD EPYC), summing to 3.2 min.", "BoltzTraP2, band interpolation and Boltzmann transport (16 atoms, 8 bands, 559 irreducible k-points): 13 s on 4 vCPUs (AMD EPYC).", "Together these used 52 vCPU-minutes."]}}